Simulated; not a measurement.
{"formula": "BiPaSe4", "space_group": "P2/m", "property": "band gap", "method": {"name": "HSE06, without phonons or spin–orbit coupling, but for the values that name the coupling", "program": "dft", "known_error": "In our three tests on gaps that end in an empty f level, HSE06 without spin–orbit coupling lay 0 to 1.1 eV above the measured optical gap."}, "notes": ["The change that spin–orbit coupling makes to the gap is from HSE06 made self-consistent with it.", "Coordinates of k are in the reciprocal axes of the conventional cell.", "The remaining notes are on the crystal's structure and ground state.", "Few compounds of Pa have been made, so a missing competing phase is likelier than usual."], "values": {"band_gap_eV": 2.02, "gap_type": "indirect", "valence_top_at": "zone-boundary point k = (0.5, 0.5, 0)", "conduction_bottom_at": "zone-boundary point k = (0, 0.5, 0.5)", "least_direct_gap_eV": 2.22, "least_direct_gap_at": "zone-boundary point k = (0.5, 0.5, 0)", "band_gap_with_spin_orbit_eV": 1.81, "least_direct_gap_with_spin_orbit_eV": 1.96}, "structure": {"cell": {"a": 6.153, "b": 4.171, "c": 7.151, "beta": 89.79}, "sites": [["Bi", "1a", 0, 0, 0], ["Pa", "1f", 0, 0.5, 0.5], ["Se", "2m", 0.2503, 0, 0.6502], ["Se", "2n", 0.2558, 0.5, 0.1852]], "relaxed_in": "r²SCAN+rVV10", "starting_structure": "a calculated one from the Alexandria database"}, "ground_state": {"method": "r²SCAN+rVV10", "program": "dft", "energy_above_hull_meV_per_atom": 9, "band_gap_eV": 1.44, "band_gap_with_spin_orbit_eV": 1.25, "magnetic_order": "none"}, "run_times": {"this_property": ["HSE06 single point with band energies, 2 runs (6 atoms): 24 s (24 k-points, bands at 1 k-point) and 93 s (96 k-points, bands at 5 k-points) on 16 vCPUs (AMD EPYC).", "HSE06+SOC single point with band energies (6 atoms, 24 k-points, bands at 1 k-point): 2.1 min on 16 vCPUs (AMD EPYC).", "Together these used 66 vCPU-minutes."]}}